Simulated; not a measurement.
{"material": "amorphous SiO₂/largely crystalline HfO₂ with an oxide layer of 75% W and 25% Mo", "family": "dipole layers between amorphous silica and largely crystalline hafnia", "design": {"dopant": "W", "codopant": "Mo", "share": 25}, "added_cations_1e14_per_cm2": {"Mo": 1.81, "W": 5.44}, "method": "Learned potentials made this structure. NEP89 quenched the two films, and PET-MAD relaxed them, and then, with every mass set to 25 u, melted the middle of the stack at 5000 K, held it at 3200 K for 4.5 ps, cooled it to 1400 K in 9 ps and then to 100 K, and relaxed it. r²SCAN at 500 eV (PAW, Γ point, dipole correction) then relaxed it for up to 12 steps, towards 0.12 eV/Å. Atoms tagged 0 stayed where the potentials put them, and those tagged 2 moved as one body. The undoped stacks' and crystalline oxides' values were calculated beforehand in the DFT code, with the same PAW files. A threshold shift is the vacuum step of a blank, which is the same stack with a layer of HfO₂, less this stack's.", "check_against_measurements": "This method missed its check: for six elements, differences between mean shifts were 0.32 V off, where 0.25 was allowed and predicting no change gives 0.44. That supports a large change's direction, and not its size. The other quantities are unchecked. No measured shift was compared for Mo. No measured shift was compared for W.", "limits": "There is no silicon channel, gate metal or fixed charge, and the layer was put at the interface by hand. The potentials have no explicit long-range electrostatics. PET-MAD's energies favour large dipoles more than r²SCAN's do, so it probably exaggerates differences between layers. The slab's free faces can set its gap. The melt's height is fixed by an assumed volume for each oxide, which the added thickness mostly repeats.", "note": "This is one small glass. Its step scatters from glass to glass by 0.6 to 1.2 V, depending on the layer, so only the mean of many is a prediction. A state's shares are as the DFT code divides it among the atoms, and another division would give other shares.", "zero_of_the_shifts": "The blank only adds HfO₂ to HfO₂, which should shift nothing, yet its vacuum step lies 0.26 ± 0.05 V from that of the stack with no layer, for an unknown cause. So the zero of these shifts is unsure by about that much, and those from the blank were mostly more negative than the measured ones. This layer's mean shift is negative from the blank and positive from the stack with no layer, so the calculation doesn't show which way it moves a threshold.", "threshold_shift_of_all_cells_V": {"mean": -0.197, "standard_error": 0.074, "cells": 125, "mean_from_the_stack_with_no_layer": 0.069}, "r2SCAN": {"vacuum_step_hafnia_less_silica_eV": -1.515, "slab_gap_eV": 1.935, "highest_filled_state_shares": {"Si": 0.0, "O": 0.95, "Hf": 0.05, "W": 0.01, "Mo": 0.0}, "lowest_empty_state_shares": {"Si": 0.0, "O": 0.37, "Hf": 0.03, "W": 0.05, "Mo": 0.55}, "threshold_shift_V": -0.337, "largest_force_left_eV_per_angstrom": 0.074, "dopants": {"Mo": {"effective_coordination_number": 5.27, "oxygen_bond_angstrom": 1.869, "share_of_its_oxygens_on_Si": 0.09, "share_of_its_oxygens_on_Hf": 0.64}, "W": {"effective_coordination_number": 4.27, "oxygen_bond_angstrom": 1.818, "share_of_its_oxygens_on_Si": 0.04, "share_of_its_oxygens_on_Hf": 0.62}}, "Si_O_Si_bridges": 47, "oxygens_on_one_Si": 2, "O_O_bonds": 0}, "structure_from_the_learned_potentials": {"cell_angstrom": [10.5, 10.5, 31.0], "elements": "Si Si Si O O O O O Si O O O O O O O O O Si O Si O O O Si O O O O O Si O Si O O Si Si O Si Si Si O O O Si O O O Si O O Si O Si Si O O O O O O O O Si O O O Si Si O Si Si Hf O O Hf Hf O Hf O O O O O O Hf O Hf O Hf Hf O O Hf Hf O O O O Hf O O Hf O O O O Hf Hf Hf O Hf O O O O O Hf O O O O O Hf O Hf Hf O Hf O O O Hf O Hf O O O O O Hf O O O O O O O W O Mo O O W O O O W O O O O O O O W O O O O W W O Mo O O", "tags": "10100011001001011011010010101011010110001111011001101101000110010101100012212221222112122222121212221112112111221111212111212122111122222121112111111111111111111111111111111111", "positions_angstrom": [[4.914, 7.984, 11.472], [5.356, 6.507, 6.016], [5.5, 1.648, 9.351], [4.18, 5.397, 5.855], [1.628, 4.806, 5.784], [1.114, 8.47, 7.95], [4.614, 2.465, 10.428], [4.729, 3.868, 12.605], [8.049, 5.33, 6.228], [6.78, 2.412, 8.681], [0.13, 1.223, 12.675], [6.089, 2.103, 6.164], [2.906, 4.525, 8.079], [2.875, 1.938, 12.447], [0.042, 10.028, 6.152], [8.836, 1.485, 16.094], [1.084, 2.336, 15.32], [6.75, 5.894, 5.423], [2.862, 5.608, 9.29], [5.709, 9.212, 12.145], [1.043, 8.726, 6.358], [5.489, 7.907, 9.95], [2.514, 9.02, 5.799], [9.442, 9.755, 8.484], [0.366, 1.867, 9.656], [4.476, 9.098, 7.702], [3.306, 8.195, 11.326], [7.927, 3.803, 6.736], [1.98, 9.957, 12.584], [8.487, 1.21, 6.933], [0.311, 4.759, 10.511], [1.476, 1.001, 10.451], [0.017, 8.71, 9.108], [0.284, 4.894, 12.118], [3.513, 2.834, 6.142], [1.632, 0.946, 12.076], [9.127, 1.433, 12.07], [0.571, 7.324, 5.698], [4.574, 1.642, 6.515], [4.758, 7.742, 8.536], [4.405, 2.378, 12.042], [9.422, 1.774, 10.482], [6.102, 0.372, 10.157], [5.509, 1.296, 12.561], [0.358, 5.767, 6.137], [0.853, 3.382, 9.879], [0.826, 8.965, 10.473], [5.62, 6.753, 7.599], [9.351, 6.058, 8.662], [1.42, 5.842, 10.006], [9.318, 4.984, 9.875], [4.083, 9.208, 6.121], [3.841, 5.144, 10.49], [1.186, 5.889, 13.067], [9.804, 0.37, 7.355], [9.568, 7.451, 9.412], [4.896, 7.964, 5.397], [0.142, 5.61, 7.757], [4.504, 1.344, 8.12], [7.954, 0.284, 12.077], [2.746, 5.482, 12.929], [0.369, 1.413, 8.06], [4.37, 0.25, 5.698], [4.108, 5.282, 12.091], [9.456, 5.36, 5.401], [1.071, 7.438, 12.587], [3.315, 7.041, 8.703], [1.788, 8.593, 11.729], [6.349, 0.142, 11.756], [8.207, 6.273, 7.548], [3.06, 4.377, 6.456], [7.349, 2.369, 7.145], [1.175, 4.792, 21.535], [9.912, 5.132, 25.547], [6.415, 7.939, 25.602], [10.014, 7.141, 19.817], [1.165, 9.09, 25.171], [9.914, 10.382, 25.548], [8.162, 3.84, 25.176], [5.585, 0.684, 17.398], [1.164, 7.62, 23.781], [1.162, 5.096, 23.589], [2.912, 5.133, 25.542], [4.655, 0.961, 19.967], [6.142, 8.946, 21.329], [2.914, 1.257, 24.072], [4.592, 7.012, 20.385], [8.165, 9.089, 25.176], [6.41, 2.69, 25.603], [6.412, 1.253, 24.078], [1.163, 3.84, 25.171], [8.161, 2.369, 23.789], [6.498, 0.937, 21.901], [2.914, 6.507, 24.073], [8.042, 10.068, 21.442], [4.672, 10.346, 23.59], [10.019, 6.485, 17.575], [2.914, 7.943, 25.598], [4.669, 5.097, 23.591], [4.664, 3.84, 25.173], [2.749, 6.187, 21.921], [2.88, 1.227, 21.898], [1.159, 10.351, 21.488], [8.164, 7.62, 23.787], [0.176, 5.046, 19.764], [7.213, 6.574, 16.536], [8.162, 5.093, 23.592], [6.453, 2.085, 20.03], [7.22, 5.032, 17.81], [1.543, 9.27, 18.08], [4.666, 7.621, 23.784], [9.911, 1.254, 24.075], [9.904, 1.73, 18.791], [9.805, 0.557, 21.849], [10.007, 9.09, 18.646], [8.038, 6.51, 19.186], [8.163, 10.344, 23.593], [4.668, 10.261, 21.558], [6.413, 5.13, 25.55], [7.852, 9.517, 16.691], [5.983, 5.428, 19.409], [7.164, 8.246, 14.178], [1.162, 10.346, 23.589], [9.032, 0.127, 17.871], [9.916, 7.942, 25.599], [2.723, 7.687, 20.528], [4.667, 9.09, 25.173], [1.161, 2.369, 23.781], [2.815, 2.151, 19.959], [5.647, 3.409, 21.181], [3.023, 4.054, 20.73], [0.68, 8.532, 21.005], [6.415, 6.504, 24.076], [4.664, 2.371, 23.783], [9.913, 6.505, 24.074], [6.414, 10.38, 25.551], [2.915, 10.383, 25.541], [4.905, 8.623, 16.324], [2.911, 2.693, 25.597], [4.236, 2.883, 18.546], [4.732, 5.106, 21.288], [3.66, 2.218, 16.054], [9.914, 2.692, 25.6], [1.946, 5.368, 16.924], [8.498, 2.516, 13.17], [6.317, 2.204, 15.31], [3.016, 9.176, 21.778], [1.637, 8.085, 16.426], [1.888, 1.588, 16.623], [9.643, 7.716, 15.273], [6.608, 7.267, 20.188], [6.8, 2.859, 18.164], [8.156, 4.148, 15.649], [0.797, 6.48, 16.325], [3.476, 8.926, 18.969], [1.471, 7.334, 19.035], [0.548, 0.264, 16.982], [7.955, 7.991, 15.662], [9.016, 4.139, 18.132], [7.79, 0.404, 19.587], [10.242, 6.246, 21.808], [6.488, 6.364, 21.819], [5.51, 4.392, 16.648], [3.035, 10.477, 17.124], [1.735, 0.378, 19.631], [4.81, 9.556, 17.733], [0.663, 5.732, 14.576], [8.352, 8.196, 20.751], [8.326, 3.11, 20.567], [5.094, 6.571, 12.267], [9.757, 3.319, 19.557], [5.151, 2.693, 17.015], [0.755, 2.879, 20.808], [8.017, 2.57, 14.997], [1.777, 2.594, 18.088], [6.049, 8.526, 18.778]]}, "structure_after_r2SCAN": {"cell_angstrom": [10.5, 10.5, 31.0], "elements": "Si Si Si O O O O O Si O O O O O O O O O Si O Si O O O Si O O O O O Si O Si O O Si Si O Si Si Si O O O Si O O O Si O O Si O Si Si O O O O O O O O Si O O O Si Si O Si Si Hf O O Hf Hf O Hf O O O O O O Hf O Hf O Hf Hf O O Hf Hf O O O O Hf O O Hf O O O O Hf Hf Hf O Hf O O O O O Hf O O O O O Hf O Hf Hf O Hf O O O Hf O Hf O O O O O Hf O O O O O O O W O Mo O O W O O O W O O O O O O O W O O O O W W O Mo O O", "tags": "10100011001001011011010010101011010110001111011001101101000110010101100012212221222112122222121212221112112111221111212111212122111122222121112111111111111111111111111111111111", "positions_angstrom": [[4.944, 7.986, 11.454], [5.356, 6.507, 6.016], [5.507, 1.64, 9.347], [4.18, 5.397, 5.855], [1.628, 4.806, 5.784], [1.114, 8.47, 7.95], [4.628, 2.457, 10.424], [4.782, 3.87, 12.583], [8.049, 5.33, 6.228], [6.78, 2.412, 8.681], [0.167, 1.166, 12.621], [6.089, 2.103, 6.164], [2.906, 4.525, 8.079], [2.911, 1.941, 12.445], [0.042, 10.028, 6.152], [9.174, 1.79, 15.868], [1.419, 2.608, 15.043], [6.75, 5.894, 5.423], [2.879, 5.604, 9.287], [5.72, 9.218, 12.142], [1.043, 8.726, 6.358], [5.516, 7.909, 9.935], [2.514, 9.02, 5.799], [9.442, 9.755, 8.484], [0.428, 1.858, 9.632], [4.476, 9.098, 7.702], [3.336, 8.178, 11.287], [7.927, 3.803, 6.736], [2.053, 9.953, 12.547], [8.487, 1.21, 6.933], [0.327, 4.756, 10.503], [1.557, 1.01, 10.419], [0.017, 8.71, 9.108], [0.31, 4.889, 12.116], [3.513, 2.834, 6.142], [1.689, 0.937, 12.043], [9.185, 1.416, 11.981], [0.571, 7.324, 5.698], [4.574, 1.642, 6.515], [4.758, 7.742, 8.536], [4.439, 2.379, 12.036], [9.475, 1.703, 10.402], [6.112, 0.368, 10.155], [5.538, 1.3, 12.562], [0.358, 5.767, 6.137], [0.873, 3.378, 9.885], [0.837, 8.987, 10.463], [5.62, 6.753, 7.599], [9.351, 6.058, 8.662], [1.442, 5.835, 10.011], [9.334, 4.982, 9.875], [4.083, 9.208, 6.121], [3.89, 5.139, 10.459], [1.247, 5.892, 13.008], [9.804, 0.37, 7.355], [9.576, 7.448, 9.417], [4.896, 7.964, 5.397], [0.142, 5.61, 7.757], [4.504, 1.344, 8.12], [7.976, 0.323, 12.064], [2.796, 5.475, 12.874], [0.369, 1.413, 8.06], [4.37, 0.25, 5.698], [4.167, 5.278, 12.054], [9.456, 5.36, 5.401], [1.112, 7.434, 12.534], [3.315, 7.041, 8.703], [1.827, 8.597, 11.689], [6.372, 0.146, 11.753], [8.207, 6.273, 7.548], [3.06, 4.377, 6.456], [7.349, 2.369, 7.145], [1.599, 5.046, 21.262], [10.34, 5.389, 25.262], [6.844, 8.196, 25.318], [10.406, 7.415, 19.571], [1.594, 9.347, 24.886], [10.342, 10.639, 25.263], [8.591, 4.096, 24.891], [5.943, 1.025, 17.156], [1.592, 7.877, 23.496], [1.591, 5.352, 23.304], [3.341, 5.389, 25.258], [5.069, 1.251, 19.677], [6.565, 9.244, 21.08], [3.342, 1.513, 23.788], [5.012, 7.349, 20.164], [8.594, 9.346, 24.891], [6.839, 2.946, 25.318], [6.841, 1.51, 23.793], [1.592, 4.097, 24.886], [8.59, 2.625, 23.504], [6.917, 1.234, 21.618], [3.343, 6.763, 23.788], [8.461, 10.363, 21.162], [5.101, 10.602, 23.305], [10.374, 6.775, 17.385], [3.343, 8.199, 25.313], [5.098, 5.353, 23.306], [5.093, 4.097, 24.888], [3.158, 6.462, 21.626], [3.307, 1.498, 21.615], [1.582, 10.635, 21.202], [8.593, 7.876, 23.502], [0.588, 5.318, 19.502], [7.593, 6.882, 16.272], [8.591, 5.35, 23.308], [6.872, 2.376, 19.758], [7.614, 5.35, 17.545], [1.94, 9.538, 17.783], [5.095, 7.877, 23.5], [10.34, 1.511, 23.791], [10.311, 1.997, 18.515], [10.229, 0.837, 21.571], [10.406, 9.372, 18.379], [8.438, 6.766, 18.947], [8.592, 10.6, 23.308], [5.082, 10.555, 21.275], [6.842, 5.387, 25.265], [8.232, 9.813, 16.42], [6.339, 5.797, 19.113], [7.597, 8.532, 13.886], [1.591, 10.602, 23.304], [9.442, 0.401, 17.603], [10.345, 8.198, 25.314], [3.121, 7.97, 20.243], [5.096, 9.347, 24.889], [1.59, 2.626, 23.497], [3.207, 2.442, 19.67], [6.096, 3.737, 20.875], [3.454, 4.309, 20.509], [1.109, 8.821, 20.725], [6.844, 6.76, 23.792], [5.093, 2.627, 23.499], [10.342, 6.762, 23.79], [6.843, 10.637, 25.267], [3.344, 10.639, 25.257], [5.347, 8.975, 16.037], [3.34, 2.949, 25.312], [4.56, 3.223, 18.271], [5.15, 5.408, 21.009], [4.013, 2.551, 15.782], [10.343, 2.948, 25.315], [2.322, 5.631, 16.758], [8.646, 2.658, 12.939], [6.628, 2.52, 15.093], [3.445, 9.459, 21.477], [2.007, 8.328, 16.147], [2.264, 1.869, 16.327], [10.041, 8.004, 15.05], [6.999, 7.577, 19.927], [7.145, 3.207, 17.907], [8.499, 4.465, 15.342], [1.152, 6.715, 16.153], [3.871, 9.176, 18.647], [1.858, 7.618, 18.757], [0.936, 0.532, 16.69], [8.349, 8.289, 15.394], [9.408, 4.405, 17.827], [8.198, 0.697, 19.311], [10.66, 6.521, 21.538], [6.916, 6.649, 21.547], [5.86, 4.737, 16.4], [3.428, 10.762, 16.836], [2.155, 0.645, 19.342], [5.21, 9.879, 17.46], [0.788, 5.783, 14.544], [8.746, 8.489, 20.478], [8.758, 3.398, 20.269], [5.141, 6.572, 12.245], [10.176, 3.608, 19.242], [5.499, 3.038, 16.75], [1.191, 3.143, 20.496], [8.331, 2.859, 14.773], [2.124, 2.87, 17.789], [6.448, 8.841, 18.526]]}, "run_times": ["melt and quench of 2 cells with the learned potential PET-MAD, 64 runs (176 atoms): 2,081 to 5,469 s each on 4 vCPUs (AMD EPYC, Intel Xeon).", "r²SCAN relaxation, 127 runs (176 atoms): 154 to 815 s each on 16 vCPUs (AMD EPYC, Intel Xeon).", "HSE06 single point, 4 runs (176 atoms): 682 to 804 s each on 16 vCPUs (AMD EPYC, Intel Xeon)."]}